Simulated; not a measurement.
{"formula": "Cu2InAlTe4", "space_group": "I-42m", "property": "point defect", "of": {"defect": "Cu vacancy"}, "method": {"name": "DD-RSH-CAM supercell at one k-point, with the atoms held where r²SCAN+rVV10 left them after a search in PBEsol, and corrected for its size", "program": "VASP 6.6.1, with our DFT code for the band gap and the permittivities, and pydefect 0.10.1 for the correction"}, "notes": ["Charges from +1 to −1 were calculated, in a supercell of 48 atoms whose images lie 11.4 Å apart. There, at one mean-value k-point, away from Γ, VASP relaxed six defect structures with PBEsol, and then, with r²SCAN+rVV10, the best at each charge that the defect held. A relaxation stops, often at its first step in the second functional, once it is predicted to gain under 4 meV more in the first or 8 meV in the second, and that gain is counted. One that runs out of steps may have up to 50 meV left. The size correction (after Kumagai and Oba) uses a static permittivity of 11.5 to 12.0 by axis.", "A shallow level's depth isn't the hybrid's own, since the model takes its mass and permittivity from the study in r²SCAN.", "The remaining notes are on the crystal's structure and ground state.", "r²SCAN+rVV10 puts Cu's and Ag's filled d levels too high, so such a compound's gap is typically 0.6 to 1.1 eV too narrow, and can close.", "With spin–orbit coupling a gap in r²SCAN+rVV10 is usually too narrow, so it needn't be nearer the real one than the gap without."], "caution": "Some of these results are doubtful; see the notes after them.", "values": {"host_band_gap_eV": 1.48, "stable_charges": [0, -1], "transition_levels": [{"charges": "0/-1", "above_valence_band_eV": 0.05, "below_conduction_band_eV": 1.43, "kind": "shallow acceptor"}]}, "structure": {"cell": {"a": 6.1, "c": 12.197}, "sites": [["Cu", "4d", 0, 0.5, 0.25], ["In", "2a", 0, 0, 0], ["Al", "2b", 0, 0, 0.5], ["Te", "8i", 0.2372, 0.2372, 0.3638]], "relaxed_in": "r²SCAN+rVV10", "starting_structure": "a calculated one from the Alexandria database"}, "ground_state": {"method": "r²SCAN+rVV10", "program": "our DFT code", "energy_above_hull_meV_per_atom": 3, "magnetic_order": "none"}, "notes_on_the_results": {"notes": ["VASP then ran DD-RSH-CAM on two of the defect's structures and on the perfect cell, with the atoms held. Those are the states that were stable in r²SCAN or might become so, and the hybrid hasn't tested any other charge. The valence-band top is the perfect cell's highest level, moved by r²SCAN's step from its k-point to the true top, and the gap of 1.5 eV is DD-RSH-CAM's by our DFT code. These values leave out spin–orbit coupling, which narrows the ground state's gap by 0.16 eV. DD-RSH-CAM's share of exact exchange falls from 100% at short range to 10% at long range, which is the inverse of the crystal's electronic permittivity, and is half way between at 0.4 Å. In our tests DD-RSH-CAM gives Cu₂O its measured gap, but makes those of CuCl, CuBr and CuI 0.5 to 0.8 eV too wide.", "As the Fermi level rises through the gap, the defect's charge goes from 0 to −1. (0/−1) is shallow: no deeper state of its hole was found, and a hydrogen-like model with a calculated band mass of 0.48 free-electron masses binds it by roughly 0.046 eV. No positive state was found to be stable in the gap.", "Counting from the valence-band top, the study from r²SCAN+rVV10's energies, in HSE06's gap of 1.2 eV, has (0/−1) shallow, about 0.046 eV from the valence-band top by a hydrogen-like model.", "At a charge of −1, its 4 nearest Te (at first 2.57 Å away) move about 0.1 Å inwards.", "In DD-RSH-CAM some of the charge is in a band at a charge of 0, so that state is left out.", "These further numbers aren't settled. A state at a charge of 0 isn't counted, since some of the charge is in a band. If it is counted, then by DD-RSH-CAM's own states, at 0 and −1, (0/−1) lies 0.22 eV above the valence-band top. The energy of so spread a hole depends on the cell. At its one k-point, the perfect crystal's highest filled level lies 0.11 eV below the valence-band top, and the hole gains up to 0.17 eV by exchange with itself."], "on_the_method": {"known_error": "This sort of defect wasn't checked systematically, but donors' levels deeper than 0.1 eV were 0.4 eV from measured ones on average, and anion vacancies' 0.2 eV."}}, "run_times": {"this_property": ["Our DFT code, r²SCAN DFPT permittivity and Born charges with their ground state (8 atoms, 200 k-points, further k-points of its own for the field's response): 61 s on 16 vCPUs (AMD EPYC).", "Our DFT code, RPA@r²SCAN dielectric matrix at one q-point with its ground state (8 atoms, 4 k-points, 947 empty bands, 150 eV screening cutoff): 28 s on 16 vCPUs (AMD EPYC).", "Our DFT code, DD-RSH-CAM single point (8 atoms, 75 k-points): 55 s on 16 vCPUs (AMD EPYC).", "Our DFT code, DD-RSH-CAM's screened stand-in single point with band energies (8 atoms, 75 k-points, bands at 2 k-points): 86 s on 16 vCPUs (AMD EPYC).", "Our DFT code, r²SCAN single point, 2 runs (8 atoms): 9 s (75 k-points) and 13 s (200 k-points) on 4 vCPUs (AMD EPYC).", "Our DFT code, r²SCAN single point with band energies, 3 runs (8 atoms): from 9 s (5×5×5 k-mesh, bands at 7 k-points) to 28 s (5×5×5 k-mesh, bands at 70 k-points) on 4 vCPUs, summing to 46 s.", "Our DFT code, HSE06 single point with band energies (8 atoms, 75 k-points, bands at 2 k-points): 67 s on 16 vCPUs (AMD EPYC).", "Our DFT code, r²SCAN DFPT Γ-point phonons, permittivity and Born charges with their ground state (8 atoms, 200 k-points, further k-points of its own for the field's response): 75 s on 16 vCPUs (AMD EPYC).", "pydefect, finite-size charge corrections, 6 runs: 3 to 4 s each on 4 vCPUs (AMD EPYC), summing to 20 s.", "Its runs, timed or not, include those on the perfect crystal, and the semilocal search for the defect's structures."]}}